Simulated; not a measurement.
{"formula": "ZnCrO4", "space_group": "P2_1/c", "property": "band gap", "method": {"name": "HSE06, without phonons or spin–orbit coupling, but for the values that name the coupling", "program": "dft", "known_error": "We have no test on chromates, and in our tests on 35 oxides of other early transition metals with wide gaps, HSE06 lay 1.0 eV above the measured edge of absorption on average."}, "notes": ["The chromate ion also absorbs light below this gap, by an excitation within the ion, so the gap is no edge of absorption.", "HSE06's band edges were sought on its k-mesh, at points where the ground state's bands lie at or near their edges, and where its own levels pointed to a narrower gap. So a place that symmetry doesn't fix is usually taken from those bands, and is only rough.", "Coordinates of k are in the reciprocal axes of the conventional cell."], "caution": "The crystal's structure or ground state is in some doubt; see the notes after the results.", "values": {"band_gap_eV": 3.59, "gap_type": "indirect, but nearly direct", "valence_top_at": "near k = (0.41, 0, −0.77)", "conduction_bottom_at": "zone-boundary point k = (0.5, 0, 0)", "least_direct_gap_eV": 3.61, "least_direct_gap_at": "zone-boundary point k = (0.5, 0, 0)", "band_gap_with_spin_orbit_eV": 3.58}, "structure": {"cell": {"a": 5.138, "b": 8.171, "c": 8.073, "beta": 115.4}, "sites": [["Zn", "4e", 0.0924, 0.0385, 0.3368], ["Cr", "4e", 0.3485, 0.7001, 0.5825], ["O", "4e", 0.1378, 0.6326, 0.0316], ["O", "4e", 0.2272, 0.5806, 0.4043], ["O", "4e", 0.3325, 0.6056, 0.756], ["O", "4e", 0.3205, 0.2586, 0.8635]], "relaxed_in": "r²SCAN", "starting_structure": "a calculated one from the Alexandria database"}, "ground_state": {"method": "r²SCAN", "program": "dft", "energy_above_hull_meV_per_atom": 27, "band_gap_eV": 2.43, "magnetic_order": "none"}, "notes_on_the_results": {"notes": ["At their nearest, the two edges' k-points lie 0.18 Å⁻¹ apart.", "The gap with spin–orbit coupling is HSE06's, less the 0.01 eV that the coupling takes from the gap in r²SCAN on this structure.", "The remaining notes are on the crystal's structure and ground state.", "The crystal's relaxation moved far from the starting structure.", "The crystal lies 27 meV per atom above another structure of this formula, one from the Materials Project in space group Cmcm."]}, "run_times": {"this_property": ["HSE06 single point with band energies (24 atoms, 36 k-points, bands at 7 k-points): 37 s on 16 vCPUs (AMD EPYC).", "r²SCAN+SOC single point with band energies (24 atoms, 36 k-points, with a search for the band edges over many further k-points): 25 s on 16 vCPUs (AMD EPYC).", "Together these used 17 vCPU-minutes.", "Of these, the runs added for a study of the band edges with spin–orbit coupling (methods run: r²SCAN+SOC) used 6.7 vCPU-minutes.", "A calculation may also rest on runs that weren't added for it."]}}